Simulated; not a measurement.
{"what": "Modifying a surface, as before an etch: added H, on bare Ir(111)", "coverage": "18 H atoms in the cell, which is 23.6 per nm², or 3/2 for each (1×1) cell of the unreconstructed face", "series": "The coverage changes, through 1, 3, 4, 6, 9, 12 and 18 in the cell.", "method": "Plane-wave PAW DFT in our DFT code, with a smooth cutoff centred on 570 eV, a shifted 4×4 mesh, a dipole correction, and Gaussian smearing of 0.2 eV, extrapolated to zero. Slabs and gases were relaxed in r²SCAN+rVV10. RPBE and rev-vdW-DF2 are single points on the r²SCAN+rVV10 structures and lattice, and of those only rev-vdW-DF2 has dispersion. The cell keeps the untreated lattice, so a modified layer can be strained. Energies have no zero-point, thermal or spin–orbit terms, and none is a barrier. Each slab's energy had a search for lower electronic states, spin-polarised ones included. Each gas is the lowest of a few shapes, in each functional's own lowest spin, which needn't be the measured ground state.", "starting_surface": "Ir₆₀, over 76.4 Å². The slab was cut from the bulk crystal, with 5 atomic layers. The lowest 2 are held at the bulk's places.", "search": "Basin hopping with short anneals, on the learned potentials PET-MAD-XS and PET-MAD-S (1.6), which have no spin, tried 24,891 structures, with the added atoms on the surface, in its bonds and beneath it. From the lowest, 400 more were tried on another learned potential. The lowest structures on like materials and with other added elements were also tried here, first on a learned potential. The surface's own atoms could move, but none was added or lost. A structure didn't count if a molecule had come off (but for a hydride that hydrogen bonds hold), if two like added atoms had bonded, if one lay among the held atoms, or if it stood over 6 Å above the starting top. DFT calculated 20 of them and relaxed 10, with PET-MAD-S choosing the optimiser's steps. DFT ranked them without spin, apart from the few that had a search for lower states. The lowest in this cell needn't be the real surface's form, nor one that it can reach.", "known_errors": "This kind's check against measurements passed for structures, and missed for energies and levels. In r²SCAN+rVV10, 25 bond lengths of adatoms on metals, Si and Ge were off by a mean 1.3% (0.03 Å), and the commonest site was right in all 30 layers, though for I on Ni(100) the lowest structure was a rebuilt one, and not the measured overlayer. It overbound H, O, Cl and I on metals by a mean 12% of the bond to the free atom (0.41 eV in 14 cases, against a mark of 8%), and by 28% in the four with a halogen. On those 14, rev-vdW-DF2 erred by 12% and RPBE by 5%. They take the lowest calculated coverage, which can be below the measured one. In r²SCAN+rVV10, eight changes of a work function, ionisation energy or electron affinity were off by a mean 38% (0.51 eV, against a mark of 25%), and 11 of 12 measured signs were right. The largest error was 87% (2.6 eV), for O on diamond, where the search found a rebuilt layer that the real surface needn't have. Against nine measured enthalpies of reactions among main-group gases, the bare electronic energies were off by a mean 2% (0.16 eV) in r²SCAN+rVV10, 8% in RPBE, 5% in rev-vdW-DF2 and 2% in HSE06. Against four of tungsten's fluorides, which also lack spin–orbit coupling, r²SCAN+rVV10 overbound by a mean 7% (0.9 eV). Removal energies haven't been checked against measurements, and aren't etch rates. They can jump by several eV between coverages, with how well the hole heals. Of about 1,600 whose remaining atoms another calculation also reached, a fifth were over 10% lower with the rest in its lowest known form. RPBE's removal energies can be far below the others'. In one test each on Si, TiN and HfO₂, relaxing the slabs in RPBE at its own volume raised them by 1, 5 and 19% (up to 0.65 eV), which closed under a fifth of that difference. A second search, twice as hard and from another seed, ended over 0.05 eV a cell above or below the first in 3 of 78 plain overlayers, and in 33 of 76 rebuilt layers. Those 33 differed by a median 3% of the mean reaction energy (0.04 eV), and four by over 10%. On the same structures and one k-point, VASP differed from our DFT code by a mean 0.7% in both 173 reaction energies (0.01 eV) and 100 removal energies (0.03 eV).", "lowest_structure_in_r²SCAN+rVV10": "The added atoms lie on the surface, and break none of its back bonds.", "reaction_energies_eV (negative is downhill)": [{"reaction": "1/2 H₂(g) → H(surface)", "mean_from_the_starting_surface": {"r²SCAN+rVV10": -0.41, "RPBE": -0.15, "rev-vdW-DF2": -0.29}, "methods_on_its_sign": "they agree", "mean_from_12_to_18_in_the_cell": {"r²SCAN+rVV10": -0.11, "RPBE": 0.16, "rev-vdW-DF2": 0.02}}, {"reaction": "H(g) → H(surface)", "mean_from_the_starting_surface": {"r²SCAN+rVV10": -2.75, "RPBE": -2.44, "rev-vdW-DF2": -2.72}, "methods_on_its_sign": "they agree"}], "taking_off_an_atom": {"about": "The energy to take one atom of the surface into the gas, alone or with ligands from within 5 Å. PET-MAD-S ranked up to 12 unlike atoms that have enough within that reach, mostly with only their own and the nearest others, and DFT relaxed what the easiest of those left behind. That had no further search, so each value is an upper bound on its reaction's energy in this cell. A lone atom was taken from a modified site. Bonds and moves are net changes, since a like atom can drop into the hole. Only these products were tried.", "from_this_surface": [{"leaves_as": "IrH(g)", "its_unpaired_electrons_in_r²SCAN+rVV10": 2, "energy_eV": {"r²SCAN+rVV10": 6.67, "RPBE": 5.13, "rev-vdW-DF2": 6.5}, "methods_on_the_sign": "they agree", "bonds_cut": {"Ir–Ir": 9, "Ir–H": 2}, "net_bonds_gained_by_the_rest": {"Ir–H": -1}, "its_ligands": "It had 1 of its 1 ligand already.", "atoms_tried": 12, "largest_move_of_the_rest_Å": 1.66}], "from_the_starting_surface": [{"leaves_as": "Ir(g)", "its_unpaired_electrons_in_r²SCAN+rVV10": 3, "energy_eV": {"r²SCAN+rVV10": 9.39, "RPBE": 8.04, "rev-vdW-DF2": 9.35}, "methods_on_the_sign": "they agree", "bonds_cut": {"Ir–Ir": 9}, "atoms_tried": 1, "largest_move_of_the_rest_Å": 0.05}]}, "the_modified_layer": {"about": "All in r²SCAN+rVV10, as means over each group. For the surface's own atoms, two numbers are the values before and after the modification. Bonds are judged by distance. A back bond joins two of the starting surface's atoms, other than H and terminal groups, and counts as broken once it's 25% longer or another atom has gone into it. ICOHP (more negative for a stronger covalent bond, and not a bond energy) and the bond order ICOBI come from our DFT code's own, still provisional projection, and compare only between bonds of the same elements. Bader's charges are left out where their basins are in doubt. Löwdin's depend on the projection, and show only trends.", "added_atoms": [{"atoms": "12 H, bonded to 1 Ir", "height_over_those_Å": 1.56, "Bader_charge_e": -0.05, "Löwdin_charge_e": -0.07, "H–Ir": {"length_Å": 1.58, "ICOHP_eV": -3.62, "ICOBI": 0.6}}, {"atoms": "5 H, bonded to 3 Ir, in an fcc hollow", "height_over_those_Å": 0.91, "Bader_charge_e": -0.05, "Löwdin_charge_e": -0.08, "H–Ir": {"length_Å": 1.835, "range_Å": [1.8, 1.88], "ICOHP_eV": -1.67, "ICOBI": 0.21}}, {"atoms": "1 H, bonded to 3 Ir, in an hcp hollow", "height_over_those_Å": 0.9, "Bader_charge_e": -0.01, "Löwdin_charge_e": -0.06, "H–Ir": {"length_Å": 1.832, "ICOHP_eV": -1.69, "ICOBI": 0.21}}], "lowest_and_highest_added_atom_over_the_starting_top_Å": [0.94, 1.66], "mean_distance_to_the_nearest_like_added_atom_Å": {"H": 1.86}, "the_surface's_atoms": [{"atoms": "6 Ir, bonded to 2 H of the added atoms", "rise_Å": 0.04, "Bader_charge_e": [-0.07, 0.09], "change_of_Löwdin_charge_e": 0.14, "back_bonds_an_atom": {"before": 9.0, "kept": 9.0}, "kept_back_bonds": {"to": "Ir", "length_Å": [2.699, 2.704], "ICOHP_eV": [-1.53, -1.39], "ICOBI": [0.277, 0.232]}}, {"atoms": "6 Ir, bonded to 3 H of the added atoms", "rise_Å": 0.1, "Bader_charge_e": [-0.07, 0.1], "change_of_Löwdin_charge_e": 0.14, "back_bonds_an_atom": {"before": 9.0, "kept": 9.0}, "kept_back_bonds": {"to": "Ir", "length_Å": [2.699, 2.736], "ICOHP_eV": [-1.53, -1.26], "ICOBI": [0.277, 0.21]}}], "broken_back_bonds_in_the_cell": 0}, "levels_eV": {"work_function_before_and_after": {"r²SCAN+rVV10": [5.65, 4.78], "RPBE": [5.36, 4.53], "rev-vdW-DF2": [5.77, 4.82]}, "its_change": {"r²SCAN+rVV10": -0.87, "RPBE": -0.83, "rev-vdW-DF2": -0.95}}, "other_structures": {"others_that_r²SCAN+rVV10_relaxed_to_within_0.01_to_0.2_eV_a_cell": 4, "some_with_other_sites_or_bonds (which needn't be the next lowest)": [{"r²SCAN+rVV10_energy_above_this_one_eV_a_cell": 1.86, "added_atoms": "9 H bonded to 1 Ir; 7 H bonded to 2 Ir; 2 H bonded to 2 Ir, with at least one of those over 0.6 Å above it. Broken bonds of the surface's own: 47. New ones: 41."}]}, "structure": {"about": "Relaxed in r²SCAN+rVV10, in Cartesian Å, and without its 36 deepest atoms.", "cell": [[9.391, 0.0, 0.0], [-4.695, 8.133, 0.0], [0.0, 0.0, 28.0]], "added": ["H 5.98 2.69 12.46", "H 1.25 5.42 12.46", "H 4.04 3.80 12.45", "H 4.07 7.10 12.44", "H 1.21 8.13 12.44", "H -2.95 5.72 12.44", "H 1.38 0.03 12.41", "H 3.96 1.52 12.41", "H -0.71 6.58 12.41", "H -0.54 1.42 12.41", "H -0.55 4.00 12.40", "H 1.48 2.49 12.40", "H 4.64 5.41 11.79", "H 2.39 6.74 11.79", "H 7.12 1.34 11.78", "H -2.32 4.05 11.78", "H 2.35 4.08 11.78", "H -1.56 8.12 11.74"], "others": ["Ir 6.22 2.70 10.90", "Ir 1.50 5.42 10.90", "Ir 6.21 0.00 10.89", "Ir 3.93 4.01 10.89", "Ir 3.95 6.83 10.89", "Ir -3.10 5.47 10.89", "Ir -0.75 4.07 10.84", "Ir 1.53 0.01 10.84", "Ir -0.73 1.37 10.84", "Ir -0.77 6.75 10.84", "Ir 3.92 1.38 10.83", "Ir 1.54 2.68 10.83", "Ir 3.13 5.42 8.64", "Ir 7.82 2.71 8.63", "Ir 3.13 8.13 8.63", "Ir 5.48 4.07 8.62", "Ir -1.57 5.42 8.62", "Ir 3.13 2.71 8.62", "Ir 0.78 6.78 8.62", "Ir 5.48 1.35 8.62", "Ir 5.48 6.78 8.62", "Ir 0.79 4.07 8.61", "Ir 3.13 0.00 8.61", "Ir 0.79 1.35 8.60"]}, "run_times": ["r²SCAN+rVV10 relaxation of the starting surface in our DFT code, with other functionals' single points (60 atoms): 1,848 s on 16 vCPUs (AMD EPYC).", "r²SCAN+rVV10 relaxations of a gas in our DFT code, with other functionals' single points, 4 runs (1 to 2 atoms): 29 to 1,211 s each on 8 vCPUs (AMD EPYC).", "relaxations with the treatment undone, on the learned potential PET-MAD-S (1.6): 17 s on 32 vCPUs (AMD EPYC 9755).", "r²SCAN+rVV10 relaxations of the surfaces that products leave behind, in our DFT code, with other functionals' single points, 2 runs (59 to 76 atoms): 1,747 to 4,252 s each on 32 vCPUs (Intel Xeon).", "basin hopping on the learned potentials PET-MAD-XS and PET-MAD-S (1.6), 2 runs (78 atoms): 1,803 to 2,870 s each on 16 vCPUs (Intel Xeon).", "random changes to structures, with no calculation, 2 runs: 9 s each on 4 vCPUs (AMD EPYC).", "relaxations with a learned potential, and not DFT, 4 runs (78 atoms): 2 to 34 s each on one shared H100.", "r²SCAN+rVV10 relaxations of a coverage's candidates in our DFT code, with other functionals' single points (78 atoms): 6,578 s on 32 vCPUs (Intel Xeon)."]}